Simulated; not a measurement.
{"formula": "AgNbO3", "space_group": "Pbcm", "property": "spin–orbit splittings at the band edges", "method": {"name": "r²SCAN with spin–orbit coupling", "program": "dft", "known_error": "In our tests on 11 semiconductors with no atom heavier than tellurium, r²SCAN's split-off energies were typically 5% under the measured ones (in Carrier and Wei, arXiv:cond-mat/0403409), while its gaps are usually too narrow, and its spin splittings have had only one test against measurement (Sakano et al., arXiv:1205.3005)."}, "notes": ["The bands, and so the gap, were made self-consistent with spin–orbit coupling, with no atom moved.", "The crystal has an inversion, which with time reversal keeps every level twofold, so no band's spins are split.", "Coordinates of k are in the reciprocal axes of the conventional cell.", "The remaining notes are on the crystal's structure and ground state.", "A real form can lie above another if it is made at high pressure or temperature. DFT can also misrank two forms, as r²SCAN puts rutile above anatase, and hcp Co above bcc.", "r²SCAN puts Cu's and Ag's filled d levels too high, so such a compound's gap is typically 0.8 to 1.5 eV too narrow, and can close."], "structure": {"cell": {"a": 5.575, "b": 5.639, "c": 15.578}, "sites": [["Ag", "4c", 0.2415, 0.25, 0], ["Ag", "4d", 0.2376, 0.2201, 0.25], ["Nb", "8e", 0.2565, 0.7183, 0.125], ["O", "4c", 0.8088, 0.25, 0], ["O", "4d", 0.3053, 0.7715, 0.25], ["O", "8e", 0.0414, 0.0339, 0.6398], ["O", "8e", 0.461, 0.0413, 0.1102]], "relaxed_in": "r²SCAN", "starting_structure": "a calculated one from the Materials Project"}, "values": {"r²SCAN_gap_without_the_coupling_eV": 2.09, "r²SCAN_gap_with_the_coupling_eV": 2.05, "valence_top_at": "near k = (0.42, 0.17, 0)", "conduction_bottom_at": "near k = (0.5, 0.48, 0)", "valence_spin_splitting_meV": 0, "valence_spin_splitting_coefficient_α_eV_Å": 0, "conduction_spin_splitting_meV": 0, "conduction_spin_splitting_coefficient_α_eV_Å": 0}, "measured": ["Measured: band gap 2.8 eV (polycrystal, UV-vis absorption)."], "ground_state": {"method": "r²SCAN", "program": "dft", "energy_above_hull_meV_per_atom": 15, "magnetic_order": "none"}, "notes_on_the_results": {"notes": ["Without the coupling, neither edge is a threefold level that lies clear of the other bands, so no split-off energy is given.", "The remaining notes are on the crystal's structure and ground state.", "The crystal's relaxation began in space group Pmc2_1 with 40 atoms in the primitive cell, and ended within 0.03 Å of the higher symmetry of space group Pbcm.", "The crystal lies 15 meV per atom above another structure of this formula, one built by analogy in space group C2/m."]}, "run_times": {"this_property": ["r²SCAN+SOC single point with band energies (40 atoms, 18 k-points, with a search for the band edges over many further k-points): 62 s on 16 vCPUs (AMD EPYC)."]}}